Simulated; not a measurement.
{"formula": "V4O9", "space_group": "Cmmm", "property": "band gap", "method": {"name": "HSE06, without phonons or spin–orbit coupling", "program": "dft", "known_error": "In our tests on seven magnetic oxides of Ti or V, HSE06's gap was 0.9 to 2.2 eV wider than the measured one."}, "notes": ["HSE06 can hold up moments and open a false gap in a compound that is really a metal, as many with one d electron or a mixed valence are.", "The remaining notes are on the crystal's structure and ground state.", "r²SCAN+U can choose the wrong magnetic order, or give one to a crystal that really has none.", "A U can give moments to a compound with one d electron that really has none, as it does the metal SrVO₃, and VO₂, whose ions really pair."], "caution": "The crystal's structure or ground state is in some doubt; see the notes after the results.", "values": {"band_gap_eV": 1.87, "gap_type": "direct", "valence_top_at": "Γ", "conduction_bottom_at": "Γ", "least_direct_gap_eV": 1.87, "sizes_of_the_largest_moments_within_atomic_spheres_μB": {"V": 0.79, "O": 0.11}}, "structure": {"cell": {"a": 8.626, "b": 10.373, "c": 7.29}, "sites": [["V", "8n", 0, 0.204, 0.2284], ["V", "8o", 0.3174, 0, 0.2557], ["O", "4g", 0.3007, 0, 0], ["O", "4h", 0.3465, 0, 0.5], ["O", "4i", 0, 0.1622, 0], ["O", "8n", 0, 0.3733, 0.2431], ["O", "16r", 0.1633, 0.1341, 0.2994]], "relaxed_in": "r²SCAN+U (U = 1 eV on V)", "starting_structure": "a calculated one from the Open Quantum Materials Database"}, "ground_state": {"method": "r²SCAN+U", "program": "dft", "energy_above_hull_meV_per_atom": 77, "band_gap_eV": 0.6, "magnetic_order": "ferromagnetic", "kind_of_order_is_decided_in_this_method": false}, "notes_on_the_results": {"notes": ["Both edges belong to the majority spin.", "The remaining notes are on the crystal's structure and ground state.", "Another structure of this formula, a measured one (COD 1528207) in space group Pnma, lies 67 meV per atom below the crystal.", "The magnetic order is undecided, since the lowest states are too close to rank with confidence.", "The gap depends on the order: in r²SCAN+U and on the same k-points, another state, with opposed spins and no net moment, has a gap that is 0.24 eV wider."]}, "run_times": {"this_property": ["HSE06 single point with band energies (26 atoms, 3×3×3 k-mesh, bands at 5 k-points, spin-polarised): 78 s on 16 vCPUs (Intel Xeon)."]}}